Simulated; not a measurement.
{"formula": "Ba6ZnIn2", "space_group": "P4_2/mnm", "property": "orbital make-up of the electronic states", "method": {"name": "r²SCAN, with Löwdin's projections of the states", "program": "our DFT code", "known_error": "In our tests on 61 crystals, our DFT code and VASP agreed within 0.05 eV on a centre and 1 point on a share nine times in ten, but another choice of orbitals often changes a share by 10 to 60% of itself, and typically moves a centre by 0.1 eV, or by 0.3 for an early metal's d and 0.7 for a metal's p."}, "notes": ["Our DFT code projects the states on free atoms' orbitals, made orthogonal by Löwdin's method, and our own script averages over energy, so counts and shares are approximate.", "The remaining notes are on the crystal's structure and ground state.", "r²SCAN can give a metal moments that are too large, or that the real one lacks, and can choose the wrong order."], "structure": {"cell": {"a": 11.506, "c": 5.96}, "sites": [["Ba", "4f", 0.3859, 0.3859, 0], ["Ba", "8i", 0.0267, 0.2952, 0], ["Zn", "2a", 0, 0, 0], ["In", "4g", 0.299, 0.701, 0]], "relaxed_in": "r²SCAN", "starting_structure": "a calculated one from the Alexandria database"}, "values": {"filled_shells": null, "shares_at_the_fermi_level_percent": null}, "ground_state": {"method": "r²SCAN", "program": "our DFT code", "energy_above_hull_meV_per_atom": 24, "magnetic_order": "ferromagnetic", "kind_of_order_is_decided_in_this_method": false}, "notes_on_the_results": {"notes": ["A run for this analysis departs from the ground state's: a moment differs by 0.27 μB. So one of the two isn't converged, or they are in different states. For that reason its figures, which follow, don't count as the crystal's values. Filled states per atom, of the shells that this analysis covers, with their centre, and in brackets their mean energies around the 10% and the 90% mark: Ba 5p, 6.0 electrons at −14.47 eV (−14.82 to −14.18); Zn 3d, 10.0 electrons at −7.39 eV (−7.42 to −7.34); In 5s, 1.7 electrons at −4.91 eV (−5.20 to −3.94); In 5p, 3.4 electrons at −0.85 eV (−2.65 to −0.26). Energies are from the Fermi level, and states are counted down to −17 eV. A shell may have gaps between its marks, and a little weight in a distant band can pull either one far out.", "A run for this analysis departs from the ground state's: a moment differs by 0.27 μB. So one of the two isn't converged, or they are in different states. For that reason its figures, which follow, don't count as the crystal's values. States at the Fermi level, per eV and per atom of each element: Ba 5d 0.554, Zn 3d 0.004, In 5s 0.026 and In 5p 0.399. So the states there are 65% Ba 5d, 1% In 5s, 16% In 5p and 18% in other orbitals. The d shell of Ba is wide enough to take in part of its neighbours' states, so its share can be too high. All the states, of both spins, per eV and atom: 0.565 at the Fermi level. Below it they average 0.905 over 0.3 eV and 0.904 over 1.5 eV, and above it 1.098 and 1.193. Within 1.5 eV of the Fermi level, and averaged over about 0.1 eV, that density is highest (1.62) at the upper end of that range. It is lowest (0.47) at −1.45 eV."]}, "run_times": {"this_property": ["Our DFT code, r²SCAN single point with density of states, 8 runs (18 atoms, 396-point k-mesh for the density of states, spin-polarised): from 3.5 min to 5.5 min (both of those: 54 k-points) on 16 vCPUs (AMD EPYC), summing to 38 min.", "Of these, the runs added for the analysis of the shells (methods run: r²SCAN) used 4.9 vCPU-hours.", "Of these, the runs added for the analysis of the Fermi level (methods run: r²SCAN) used 5.2 vCPU-hours.", "A calculation may also rest on runs that weren't added for it."]}}